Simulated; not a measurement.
{"formula": "TlMnScSe3", "space_group": "Cmcm", "property": "orbital make-up of the electronic states", "method": {"name": "r²SCAN+rVV10, with Löwdin's projections of the states", "program": "our DFT code", "known_error": "In our tests on 61 crystals, our DFT code and VASP agreed within 0.05 eV on a centre and 1 point on a share nine times in ten, but another choice of orbitals often changes a share by 10 to 60% of itself, and typically moves a centre by 0.1 eV, or by 0.3 for an early metal's d and 0.7 for a metal's p."}, "notes": ["Our DFT code projects the states on free atoms' orbitals, made orthogonal by Löwdin's method, and our own script averages over energy, so counts and shares are approximate.", "A shell's centre is the mean energy of the middle 80% of its filled states, over all its element's atoms, and its marks are the means around their 10% and 90% points. Its count includes its share of the bonds, so a formally empty shell has one too.", "Energies are from the valence-band top, and states are counted down to −12 eV, or −17 for Tl 6s, Tl 6p, Sc 3d and Se 4p. A shell may have gaps between its marks, so its centre is a mean and needn't be a level. Weight in a distant band can pull a mark far out, and the centre too.", "The shares of the highest filled and the lowest empty state are means over any states that are degenerate with them. Those within 0.3 eV can differ, since a flatter band nearby can outweigh that state.", "The rest of the states lies in shells that aren't named, such as most elements' outer s, or in no orbital, as between the atoms. Most metals' empty p shells aren't projected on, so their neighbours' counts and shares take in part of that weight.", "The d shell of Sc is wide enough to take in part of the neighbours' states, so its weight in the filled states can be too high.", "These states are calculated without spin–orbit coupling, which would split Se 4p and Tl 6p.", "The remaining notes are on the crystal's structure and ground state.", "Without a U, the gap in r²SCAN+rVV10 of a compound with moments on an open d shell can be several times too narrow.", "r²SCAN+rVV10 can choose the wrong magnetic order, or give one to a crystal that really has none."], "values": {"filled_shells": {"Tl 6s": {"electrons_per_atom": 1.9, "centre_eV": -4.6, "lower_mark_eV": -6.0, "upper_mark_eV": -1.4}, "Tl 6p": {"electrons_per_atom": 1.0, "centre_eV": null, "lower_mark_eV": null, "upper_mark_eV": -1.3}, "Mn 3d": {"electrons_per_atom": 5.4, "centre_eV": -2.73, "lower_mark_eV": -4.0, "upper_mark_eV": -0.8}, "Sc 3d": {"electrons_per_atom": 1.7, "centre_eV": null, "lower_mark_eV": null, "upper_mark_eV": -0.9}, "Se 4p": {"electrons_per_atom": 4.8, "centre_eV": -2.47, "lower_mark_eV": -4.5, "upper_mark_eV": -0.8}}, "shares_within_0.3_eV_of_the_valence_band_top_percent": {"Se 4p": 65, "Mn 3d": 21, "Tl 6s": 6, "Sc 3d": 3, "Tl 6p": 2, "the rest": 3}, "shares_within_0.3_eV_of_the_conduction_band_bottom_percent": {"Sc 3d": 52, "Mn 3d": 29, "Se 4p": 7, "Tl 6p": 6, "the rest": 6}, "shares_of_the_highest_filled_state_percent": {"Se 4p": 67, "Mn 3d": 21, "Tl 6s": 6, "Tl 6p": 2, "Sc 3d": 1, "the rest": 3}, "shares_of_the_lowest_empty_state_percent": {"Sc 3d": 65, "Mn 3d": 25, "Se 4p": 6, "the rest": 5}}, "structure": {"cell": {"a": 3.945, "b": 14.312, "c": 10.529}, "sites": [["Tl", "4c", 0, 0.2554, 0.25], ["Mn", "4c", 0, 0.5472, 0.25], ["Sc", "4a", 0, 0, 0], ["Se", "4c", 0, 0.9397, 0.25], ["Se", "8f", 0, 0.3718, 0.5446]], "relaxed_in": "r²SCAN+rVV10", "starting_structure": "a calculated one from the Alexandria database"}, "ground_state": {"method": "r²SCAN+rVV10", "program": "our DFT code", "energy_above_hull_meV_per_atom": 30, "magnetic_order": "antiferromagnetic"}, "notes_on_the_results": {"notes": ["Part of Tl 6p lies far down, among the s bands, which pull its lower mark down to −12.7 eV, and can pull its centre too, which comes out at −4.73 eV, so neither is given as a value.", "Part of Sc 3d lies far down, among the s bands, which pull its lower mark down to −8.3 eV, and can pull its centre too, which comes out at −2.46 eV, so neither is given as a value."]}, "run_times": {"this_property": ["Our DFT code, r²SCAN+rVV10 single point with density of states (24 atoms, 48 k-points, 384-point k-mesh for the density of states, spin-polarised): 3.1 min on 16 vCPUs (AMD EPYC)."]}}